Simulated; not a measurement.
{"material": "P-3m1 PtSe₂(0001) on P6/mmm ScB₂(10-11)", "family": "joints between two conductors", "design": {"substrate": "ScB2", "film": "PtSe2", "fit": 1}, "method": "One abrupt interface between two stoichiometric slabs in vacuum, at 0 K, with the film strained to the substrate. Indices are on the axes of each space group's standard setting. Each crystal was relaxed beforehand in r²SCAN+rVV10 in VASP. The learned potential PET-MAD ranked its faces and endings, and with D3 chose the arrangement, and but for magnetic metals and some other magnets set the film's thinning and inner displacements and each slab's far face, which DFT holds as they are. r²SCAN+rVV10 in our DFT code (PAW, 480 eV, dipole correction) relaxed up to 6 Å on each side of the interface, and the same atoms of each slab alone, for up to three pairs of endings. The values are those of the pair with the highest work of separation less the cost of its two cuts, which is the potential's less what the bare slabs gain in DFT.", "check_against_measurements": {"summary": "The works were compared with published values for 30 pairs. The 6 pairs of solid elements, whose values rest on estimated surface energies, were 0.27 J/m² off (root mean square), but the 24 of a metal on a carbide, nitride or boride, mostly measured as liquid drops and then raised by 28% (the median by which the solid metals' calculated surface energies exceed their liquids' measured surface tensions), were 1.3 J/m² too high on average, and their differences hardly beat predicting none (1.15 against 1.26 J/m²). The work functions of 41 faces, nearly all of elements, were 0.31 eV off, and 0.11 eV too low on average. Works between other compounds, and the distance, are unchecked. About a fifth of the library was added after this comparison: most of its magnets, ordered alloys and semimetals, every crystal of over 24 atoms, and those with Pr, Nd or a noble gas.", "properties": {"work of separation": {"bar": "missed, with an error in a change of 1.18 J/m², against a bar of 0.45 and 1.44 for predicting no change", "least_change_taken_as_resolved": "1.45 J/m²"}, "contact potential": {"bar": "missed, with an error in a change of 0.41 eV, against a bar of 0.30 and 0.82 for predicting no change", "least_change_taken_as_resolved": "0.45 eV"}}}, "warnings": ["Nothing tests how far the two crystals would react in time, or whether this interface could be grown. Other faces, endings or oxygen contents can give very different values."], "caution": "Some of these results are doubtful; see the notes after them.", "substrate": {"formula": "ScB2", "space_group": "P6/mmm", "lattice_lengths_A": [3.143, 3.143, 3.53], "face": "(10-11)", "cells_in_the_ending": 1, "outer_planes_before_relaxing": "B, Sc at 0.4 Å, B at 0.7 Å, B at 2.2 Å", "on_the_relaxed_bare_face": "each element's outermost atom lies at a depth of 0.0 Å for B and 0.1 Å for Sc", "bare_work_function_eV": 3.83}, "film": {"formula": "PtSe2", "space_group": "P-3m1", "lattice_lengths_A": [3.73, 3.73, 5.346], "face": "(0001)", "cells_in_the_ending": 1, "outer_planes_before_relaxing": "Se, Pt at 1.3 Å, Se at 2.6 Å", "on_the_relaxed_bare_face": "each element's outermost atom lies at a depth of 0.0 Å for Se and 1.4 Å for Pt", "note": "The lattice lengths are the unstrained crystal's, and the bare levels the strained film's.", "bare_work_function_eV": 4.97}, "fit": "5 cells of PtSe₂(0001) on 4 of ScB₂(10-11), with [1-100] along [1-210], in 56.0 Å² and 117 atoms; the film is strained by −2.7% and −4.4% in the plane and +5.8% along its normal", "values": {"work_of_separation_J_per_m2": 1.07, "shortest_distance_across_A": 2.1, "contact_potential_eV": 1.14}, "standard_errors": {"contact_potential_eV": 0.31}, "definitions": {"work_of_separation_J_per_m2": "The energy to part the interface into two relaxed slabs, with the film still strained.", "shortest_distance_across_A": "The shortest distance between an atom of the substrate and one of the film.", "contact_potential_eV": "The film's work function less the substrate's, on the bare faces that join.", "standard_errors": "Rough allowances for tied endings, a field in a slab, charge in r²SCAN's bands or a semimetal's gap on the k-mesh. They aren't statistical, and leave out the method's own error."}, "search": ["the learned potential PET-MAD, with D3's dispersion, relaxed 32 placings, and has a work of separation of 1.48 J/m² for this one", "ScB₂ ends, before relaxing and in one cell of its face, in B, Sc at 0.4 Å, B at 0.7 Å, B at 2.2 Å", "PtSe₂ ends, before relaxing and in one cell of its face, in Se, Pt at 1.3 Å, Se at 2.6 Å"], "other_endings": [], "bonding": "shortest distance across 2.10 Å (Se–B, the film's atom first); contacts within 1.17 times their covalent radii and 0.7 Å of both atoms' shortest: Se–B 5.4 per nm² at 2.10–2.20 Å, Se–Sc 8.9 per nm² at 2.64–3.32 Å", "structure": {"cell_A": [[6.287, 0.0, 0.0], [-3.143, 8.915, 0.0], [0.0, 0.0, 40.32]], "symbols": "B Sc B B Sc B B Sc B B Sc B B Sc B B Sc B B Sc B B Sc B B Sc B B Sc B B Sc B B Sc B B Sc B B Sc B B Sc B B Sc B B Sc B B Sc B B Sc B B Sc B B Sc B B Sc B B Sc B B Sc B Se Pt Se Se Pt Se Se Pt Se Se Pt Se Se Pt Se Se Pt Se Se Pt Se Se Pt Se Se Pt Se Se Pt Se Se Pt Se Se Pt Se Se Pt Se Se Pt Se Se Pt Se", "substrate_atoms": 72, "positions_from_the_learned_potential_A": [[0.0, 2.53, 6.57], [1.57, 0.63, 6.66], [1.58, 3.1, 7.03], [1.57, 4.27, 8.5], [0.0, 2.3, 8.92], [1.57, 0.34, 9.2], [1.57, 1.43, 10.66], [1.57, 3.94, 11.01], [0.0, 1.98, 11.37], [-0.0, 3.08, 12.81], [1.57, 1.13, 13.16], [1.57, 3.63, 13.52], [0.0, 0.28, 14.96], [0.01, 2.78, 15.32], [1.58, 0.83, 15.67], [1.6, 1.93, 17.07], [3.1, 8.87, 17.55], [0.03, 2.41, 17.74], [-1.57, 6.99, 6.57], [0.0, 5.09, 6.66], [0.0, 7.56, 7.03], [0.0, 8.73, 8.5], [-1.57, 6.76, 8.92], [-0.0, 4.8, 9.2], [0.0, 5.89, 10.66], [-0.0, 8.4, 11.01], [-1.57, 6.43, 11.37], [-1.57, 7.54, 12.81], [-0.0, 5.58, 13.16], [-0.01, 8.1, 13.51], [-1.57, 4.73, 14.96], [-1.59, 7.24, 15.29], [-0.01, 5.27, 15.67], [-0.01, 6.42, 17.07], [-1.54, 4.49, 17.52], [-1.62, 6.93, 17.68], [3.15, 2.53, 6.57], [4.72, 0.63, 6.66], [4.72, 3.1, 7.03], [4.72, 4.27, 8.5], [3.14, 2.3, 8.92], [4.71, 0.34, 9.2], [4.72, 1.43, 10.66], [4.71, 3.94, 11.01], [3.14, 1.98, 11.37], [3.14, 3.08, 12.81], [4.72, 1.13, 13.16], [4.72, 3.63, 13.52], [3.14, 0.28, 14.95], [3.16, 2.78, 15.3], [4.72, 0.82, 15.67], [4.73, 1.92, 17.1], [-0.01, 8.87, 17.47], [3.17, 2.42, 17.72], [1.57, 6.99, 6.57], [3.14, 5.09, 6.66], [3.15, 7.56, 7.03], [3.14, 8.73, 8.5], [1.57, 6.76, 8.92], [3.14, 4.8, 9.2], [3.14, 5.89, 10.66], [3.14, 8.4, 11.01], [1.57, 6.43, 11.37], [1.57, 7.54, 12.81], [3.14, 5.58, 13.16], [3.15, 8.1, 13.51], [1.57, 4.72, 14.96], [1.56, 7.24, 15.22], [3.14, 5.26, 15.65], [3.1, 6.37, 17.05], [1.57, 4.45, 17.53], [1.55, 6.92, 17.53], [-0.28, 7.2, 33.75], [-1.34, 5.41, 32.36], [0.74, 5.41, 30.99], [-0.35, 7.2, 28.17], [-1.41, 5.41, 26.78], [0.67, 5.41, 25.39], [-0.43, 7.24, 22.79], [-1.47, 5.39, 21.24], [0.62, 5.36, 19.92], [2.87, 1.85, 33.75], [1.81, 0.06, 32.36], [3.89, 0.06, 30.99], [2.79, 1.85, 28.17], [1.73, 0.07, 26.78], [3.82, 0.07, 25.39], [2.7, 1.8, 22.67], [1.75, 0.02, 21.21], [0.76, 8.87, 19.96], [6.01, 0.07, 33.75], [1.81, 7.2, 32.36], [-2.4, 7.2, 30.99], [5.94, 0.07, 28.17], [1.73, 7.2, 26.78], [-2.47, 7.2, 25.39], [5.96, 0.01, 22.6], [1.71, 7.1, 21.35], [-2.35, 7.22, 19.69], [2.87, 5.41, 33.75], [1.81, 3.63, 32.36], [3.89, 3.63, 30.99], [2.79, 5.42, 28.17], [1.73, 3.63, 26.78], [3.82, 3.63, 25.39], [2.76, 5.29, 22.59], [1.62, 3.55, 21.23], [3.53, 3.39, 19.56], [-0.28, 3.63, 33.75], [4.95, 1.85, 32.36], [0.74, 1.85, 30.99], [-0.35, 3.63, 28.17], [4.88, 1.85, 26.78], [0.67, 1.85, 25.39], [-0.45, 3.63, 22.59], [4.77, 1.83, 21.27], [0.4, 1.86, 19.75]], "relaxed_positions_A": [[0.0, 2.53, 6.57], [1.57, 0.63, 6.66], [1.58, 3.1, 7.03], [1.57, 4.27, 8.5], [0.0, 2.3, 8.92], [1.57, 0.34, 9.2], [1.57, 1.43, 10.66], [1.57, 3.94, 11.01], [0.0, 1.98, 11.37], [0.0, 3.08, 12.81], [1.57, 1.14, 13.17], [1.57, 3.64, 13.53], [0.0, 0.3, 14.96], [0.01, 2.8, 15.35], [1.58, 0.85, 15.67], [1.59, 1.96, 17.07], [3.12, 8.91, 17.54], [0.01, 2.45, 17.74], [-1.57, 6.99, 6.57], [0.0, 5.09, 6.66], [0.0, 7.56, 7.03], [0.0, 8.73, 8.5], [-1.57, 6.76, 8.92], [-0.0, 4.8, 9.2], [0.0, 5.89, 10.66], [-0.0, 8.4, 11.01], [-1.57, 6.43, 11.37], [-1.57, 7.54, 12.81], [-0.0, 5.59, 13.18], [-0.01, 8.1, 13.51], [-1.57, 4.74, 14.97], [-1.58, 7.27, 15.32], [-0.0, 5.28, 15.68], [0.0, 6.45, 17.06], [-1.53, 4.5, 17.55], [-1.6, 6.97, 17.68], [3.15, 2.53, 6.57], [4.72, 0.63, 6.66], [4.72, 3.1, 7.03], [4.72, 4.27, 8.5], [3.14, 2.3, 8.92], [4.71, 0.34, 9.2], [4.72, 1.43, 10.66], [4.71, 3.94, 11.01], [3.14, 1.98, 11.37], [3.14, 3.08, 12.81], [4.72, 1.14, 13.17], [4.72, 3.64, 13.52], [3.14, 0.3, 14.95], [3.15, 2.81, 15.32], [4.72, 0.85, 15.67], [4.72, 1.96, 17.08], [0.01, 8.88, 17.47], [3.16, 2.42, 17.72], [1.57, 6.99, 6.57], [3.14, 5.09, 6.66], [3.15, 7.56, 7.03], [3.14, 8.73, 8.5], [1.57, 6.76, 8.92], [3.14, 4.8, 9.2], [3.14, 5.89, 10.66], [3.14, 8.4, 11.01], [1.57, 6.43, 11.37], [1.57, 7.54, 12.81], [3.15, 5.59, 13.18], [3.15, 8.1, 13.51], [1.57, 4.75, 14.97], [1.57, 7.28, 15.24], [3.14, 5.27, 15.67], [3.12, 6.41, 17.04], [1.58, 4.48, 17.55], [1.57, 6.94, 17.53], [-0.38, 7.17, 33.85], [-1.44, 5.39, 32.46], [0.64, 5.38, 31.09], [-0.45, 7.17, 28.26], [-1.51, 5.39, 26.88], [0.57, 5.39, 25.49], [-0.5, 7.2, 22.86], [-1.48, 5.41, 21.28], [0.6, 5.35, 19.95], [2.77, 1.82, 33.85], [1.71, 0.04, 32.46], [3.78, 0.04, 31.09], [2.69, 1.82, 28.26], [1.63, 0.04, 26.88], [3.72, 0.04, 25.49], [2.65, 1.8, 22.71], [1.71, -0.02, 21.32], [0.68, 8.85, 20.02], [5.91, 0.04, 33.85], [1.71, 7.17, 32.46], [-2.5, 7.17, 31.09], [5.84, 0.04, 28.26], [1.63, 7.17, 26.88], [-2.57, 7.17, 25.49], [5.91, -0.01, 22.63], [1.63, 7.09, 21.42], [-2.37, 7.22, 19.72], [2.77, 5.39, 33.85], [1.71, 3.6, 32.46], [3.78, 3.6, 31.09], [2.69, 5.39, 28.26], [1.63, 3.6, 26.88], [3.72, 3.6, 25.49], [2.74, 5.28, 22.61], [1.57, 3.52, 21.26], [3.47, 3.37, 19.57], [-0.38, 3.6, 33.85], [4.85, 1.82, 32.46], [0.64, 1.82, 31.09], [-0.45, 3.61, 28.26], [4.78, 1.82, 26.88], [0.57, 1.82, 25.49], [-0.51, 3.61, 22.61], [4.72, 1.81, 21.3], [0.35, 1.84, 19.75]], "largest_force_eV_per_A": 0.046}, "notes_on_the_results": {"warnings": ["PtSe₂ has few states at its Fermi level, which its faces, strain or doping can therefore move, and it's calculated without spin–orbit coupling. On this k-mesh its slab shows a gap of 0.61 eV, within which that level is unsure, and the standard errors allow half of it.", "The calculated cell of PtSe₂ differs in shape from its measured one by over 5%, so the fit and the strains may not be the real crystal's."]}, "run_times": ["structure search with the learned potential PET-MAD and D3 (117 atoms): 134 s on 16 vCPUs (AMD EPYC).", "r²SCAN+rVV10 relaxation of a slab in our DFT code, 3 runs (45 to 117 atoms): 56 to 254 s each on 16 vCPUs (AMD EPYC, Intel Xeon).", "r²SCAN+rVV10 single point of a slab in our DFT code (117 atoms): 553 s on 60 vCPUs (Intel Xeon).", "r²SCAN+rVV10 single point of a slab in our DFT code, 2 runs (45 to 72 atoms): 126 to 139 s each on 16 vCPUs (AMD EPYC)."]}